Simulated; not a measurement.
{"formula": "Tl2ThTe3", "space_group": "C2/m", "property": "orbital make-up of the electronic states", "method": {"name": "r²SCAN+rVV10, with Löwdin's projections of the states", "program": "our DFT code", "known_error": "In our tests on 61 crystals, our DFT code and VASP agreed within 0.05 eV on a centre and 1 point on a share nine times in ten, but another choice of orbitals often changes a share by 10 to 60% of itself, and typically moves a centre by 0.1 eV, or by 0.3 for an early metal's d and 0.7 for a metal's p."}, "notes": ["Our DFT code projects the states on free atoms' orbitals, made orthogonal by Löwdin's method, and our own script averages over energy, so counts and shares are approximate.", "A shell's centre is the mean energy of the middle 80% of its filled states, over all its element's atoms, and its marks are the means around their 10% and 90% points. Its count includes its share of the bonds, so a formally empty shell has one too.", "The shares of the highest filled and the lowest empty state are means over any states that are degenerate with them. Those within 0.3 eV can differ, since a flatter band nearby can outweigh that state.", "In reality the 5f states of Th are much changed by spin–orbit coupling and by correlation, which are left out, so their figures are only a rough guide.", "The rest of the states lies in shells that aren't named, such as most elements' outer s, or in no orbital, as between the atoms. Most metals' empty p shells aren't projected on, so their neighbours' counts and shares take in part of that weight.", "The d shell of Th is wide enough to take in part of the neighbours' states, so its weight in the filled states can be too high.", "The f shell of Th is empty in the free atom, so its count is mixed in from other states, and its weight in the filled states depends much on the projection.", "r²SCAN puts the empty f levels of Th too low, so their share of the lowest empty states can be too high.", "These states are calculated without spin–orbit coupling, which would split Te 5p, Th 5f, Th 6d and Tl 6p.", "The remaining notes are on the crystal's structure and ground state.", "The gap in r²SCAN+rVV10 is typically 20 to 30% too narrow, by our tests.", "With spin–orbit coupling a gap in r²SCAN+rVV10 is usually too narrow, so it needn't be nearer the real one than the gap without."], "values": {"filled_shells": {"Tl 6s": {"electrons_per_atom": 1.9, "centre_eV": -4.7, "lower_mark_eV": -6.0, "upper_mark_eV": -0.9}, "Tl 6p": {"electrons_per_atom": 1.1, "centre_eV": null, "lower_mark_eV": null, "upper_mark_eV": -1.3}, "Th 6d": {"electrons_per_atom": 2.4, "centre_eV": null, "lower_mark_eV": null, "upper_mark_eV": -1.0}, "Th 5f": {"electrons_per_atom": 0.6, "centre_eV": -1.32, "lower_mark_eV": -4.0, "upper_mark_eV": -0.6}, "Te 5s": {"electrons_per_atom": 1.7, "centre_eV": -10.51, "lower_mark_eV": -11.3, "upper_mark_eV": -8.9}, "Te 5p": {"electrons_per_atom": 4.4, "centre_eV": -1.99, "lower_mark_eV": -4.0, "upper_mark_eV": -0.8}}, "shares_within_0.3_eV_of_the_valence_band_top_percent": {"Te 5p": 58, "Tl 6s": 20, "Th 5f": 14, "Th 6d": 4, "Tl 6p": 2, "Te 5s": 1, "the rest": 1}, "shares_within_0.3_eV_of_the_conduction_band_bottom_percent": {"Th 6d": 42, "Th 5f": 34, "Tl 6p": 12, "Te 5p": 5, "Te 5s": 1, "the rest": 6}, "shares_of_the_highest_filled_state_percent": {"Te 5p": 59, "Tl 6s": 20, "Th 5f": 18, "Te 5s": 1, "the rest": 1}, "shares_of_the_lowest_empty_state_percent": {"Th 6d": 44, "Th 5f": 25, "Tl 6p": 18, "Te 5p": 4, "Te 5s": 2, "the rest": 6}}, "structure": {"cell": {"a": 8.065, "b": 13.786, "c": 8.372, "beta": 108.04}, "sites": [["Tl", "2a", 0, 0, 0], ["Tl", "2d", 0, 0.5, 0.5], ["Tl", "4g", 0, 0.3443, 0], ["Th", "4h", 0, 0.1687, 0.5], ["Te", "4i", 0.2139, 0, 0.7172], ["Te", "8j", 0.2422, 0.18, 0.269]], "relaxed_in": "r²SCAN+rVV10", "starting_structure": "a calculated one from the Alexandria database"}, "ground_state": {"method": "r²SCAN+rVV10", "program": "our DFT code", "energy_above_hull_meV_per_atom": 0, "magnetic_order": "none"}, "notes_on_the_results": {"notes": ["Part of Tl 6p lies far down, among the s bands, which pull its lower mark down to −10.6 eV, and can pull its centre too, which comes out at −3.62 eV, so neither is given as a value.", "Part of Th 6d lies far down, among the s bands, which pull its lower mark down to −9.4 eV, and can pull its centre too, which comes out at −2.88 eV, so neither is given as a value.", "Energies are from the valence-band top, and states are counted down to −12 eV, or −17 for Tl 6s, Tl 6p, Th 6d, Te 5s and Te 5p. A shell may have gaps between its marks, so its centre is a mean and needn't be a level. Weight in a distant band can pull a mark far out, and the centre too."]}, "run_times": {"this_property": ["Our DFT code, r²SCAN+rVV10 single point with density of states (12 atoms, 4×4×4 k-mesh, 567-point k-mesh for the density of states): 2.3 min on 16 vCPUs (Intel Xeon)."]}}